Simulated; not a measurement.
{"formula": "Ni2HfSn", "space_group": "Fm-3m", "property": "relaxed structure and ground state", "method": {"name": "r²SCAN+rVV10", "program": "dft", "spin_orbit_shift_from": {"band gap": "r²SCAN+rVV10+SOC", "formation energy": "r²SCAN+rVV10+SOC"}, "in_general": "The crystal is relaxed with density functional theory in a plane-wave PAW code, using r²SCAN+rVV10, with spin. That is r²SCAN, a meta-GGA functional, with the nonlocal rVV10 term for dispersion forces. DFT starts from a learned potential's guess (PET-MAD or PET-OMat) where that lies near the starting structure, and from the starting structure too where the guess goes far. A few collinear magnetic orders are tried wherever a moment survives, and the relaxation keeps the starting symmetry unless such an order lowers it. All this is at 0 K, for perfectly ordered crystals, without zero-point energy, spin–orbit coupling or a Hubbard U.", "caveats": ["In tests, the formation energies of hafnium's oxides and nitrides differed by up to 0.07 eV per atom between programs that used the same functional."]}, "values": {"volume_Å3_per_atom": 14.93, "density_g_per_cm3": 11.53, "formation_energy_eV_per_atom": -0.506, "cohesive_energy_eV_per_atom": 5.5, "band_gap_eV": 0.0, "formation_energy_with_spin_orbit_eV_per_atom": -0.505, "band_gap_with_spin_orbit_eV": 0.0, "magnetic_order": "none"}, "structure": {"cell": {"a": 6.205}, "sites": [["Ni", "8c", 0.25, 0.25, 0.25], ["Hf", "4a", 0, 0, 0], ["Sn", "4b", 0.5, 0.5, 0.5]], "relaxed_in": "r²SCAN+rVV10", "starting_structure": "a measured one from the Crystallography Open Database", "before_relaxation": {"space_group": "Fm-3m", "cell": {"a": 6.24}, "sites": [["Ni", "8c", 0.25, 0.25, 0.25], ["Hf", "4a", 0, 0, 0], ["Sn", "4b", 0.5, 0.5, 0.5]]}}, "measured": ["Measured at an unlisted temperature: a = 6.240 Å (Journal of Magnetism and Magnetic Materials 30, 374, 1983; COD 1523151). The relaxed volume is 1.7% smaller."], "notes_on_the_results": {"notes": ["Relaxed Ni₂HfSn: space group Fm-3m, 4 atoms in the primitive cell, 14.93 Å³ per atom, 11.53 g/cm³", "Neighbours: Ni has 4 Hf at 2.69 Å, 4 Sn at 2.69 Å and 6 Ni at 3.10 Å. Hf has 8 Ni at 2.69 Å and 6 Sn at 3.10 Å. Sn has 8 Ni at 2.69 Å and 6 Hf at 3.10 Å.", "Formation energy: −0.506 eV per atom, from ferromagnetic fcc Ni (space group Fm-3m), hcp Hf (space group P6_3/mmc) and grey Sn (space group Fd-3m).", "Magnetism: no moments. No lower state came from starting with parallel spins.", "Band gap (r²SCAN+rVV10): none, so it is a metal. The density of states at the Fermi level, averaged over about 0.1 eV, is 0.47 per eV per atom.", "In r²SCAN+rVV10 it is a metal with spin–orbit coupling and without it. The coupling hardly changes the density of states at the Fermi level.", "In r²SCAN+rVV10 the coupling raises the formation energy by 0.001 eV per atom, to −0.505."]}, "run_times": {"this_calculation": ["r²SCAN+rVV10 single point, 4 runs (4 atoms): from 4 s (5×5×5 k-mesh, spin-polarised) to 8 s (8×8×8 k-mesh, spin-polarised, light settings) on 4 vCPUs (Intel Xeon), summing to 23 s.", "r²SCAN+rVV10 relaxation (4 atoms, 9×9×9 k-mesh, 5 steps): 8 s on 4 vCPUs (Intel Xeon).", "r²SCAN+rVV10 relaxation (4 atoms, 15×15×15 k-mesh, 3 steps): 4 s on 16 vCPUs (AMD EPYC).", "r²SCAN+rVV10 single point with band energies (4 atoms, 9×9×9 k-mesh, bands at 132 k-points): 6 s on 4 vCPUs (Intel Xeon).", "r²SCAN+rVV10 single point with density of states (4 atoms, 13×13×13 k-mesh): 7 s on 4 vCPUs (Intel Xeon).", "r²SCAN+rVV10+SOC single point with density of states (4 atoms, 13×13×13 k-mesh): 7 s on 16 vCPUs (AMD EPYC).", "Together these used 5.9 vCPU-minutes."]}}